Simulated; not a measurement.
{"material": "amorphous Hf₃₃La₃₀Al₂₉Si₈ oxide", "nominal_atomic_percent": {"Al": 10.72, "Hf": 12.2, "La": 11.09, "O": 63.03, "Si": 2.96}, "how_its_cells_were_made": "The learned potential PET-MAD-S 1.6 cooled 6 melts of about 100 atoms (starting temperature 3900 to 4500 K) at 86 to 99 K/ps, with its pressure corrected to DFT's, to 45% of their starting temperature, and then to 300 K in a few ps. VASP, in r²SCAN+rVV10 without spin, then relaxed each glass's atoms and volume at 0 K. Springs kept the hot anions from pairing. So fast a quench leaves more disorder than a real glass has, and the composition may really crystallise or unmix.", "cell": "Number 5 of 6. One cell's values scatter about the glass's.", "atoms_in_the_cell": {"Al": 11, "Hf": 12, "La": 11, "O": 63, "Si": 3}, "structure": {"method": "A learned potential's quench, last relaxed in r²SCAN+rVV10 by our DFT code.", "cubic_cell_side_angstrom": 11.192, "positions_angstrom": {"Al": [[11.14, 4.69, 7.9], [4.12, 5.97, 8.35], [4.12, 7.52, 10.74], [1.92, 11.13, 5.38], [9.62, 6.36, 0.78], [6.47, 7.61, 7.09], [0.38, 4.59, 4.72], [7.05, 7.92, 4.4], [1.78, 2.77, 6.53], [9.96, 6.93, 3.59], [3.99, 1.35, 7.37]], "Hf": [[9.62, 9.99, 5.45], [3.84, 9.19, 7.79], [10.5, 10.31, 8.86], [4.1, 3.74, 10.77], [5.31, 3.74, 2.7], [6.88, 6.9, 1.79], [6.4, 3.06, 8.64], [0.22, 3.86, 10.66], [10.7, 1.49, 4.28], [9.74, 0.62, 0.38], [9.08, 2.18, 7.39], [7.89, 3.26, 0.83]], "La": [[1.94, 2.27, 2.03], [2.13, 6.13, 2.18], [2.42, 0.37, 10.01], [7.31, 6.13, 9.84], [7.37, 10.8, 2.67], [7.84, 4.53, 4.87], [3.95, 9.61, 2.09], [1.24, 7.27, 9.69], [0.45, 9.76, 2.42], [6.42, 11.03, 10.08], [1.46, 7.77, 5.55]], "O": [[0.04, 0.56, 10.14], [9.88, 2.75, 0.31], [4.13, 2.1, 3.22], [5.03, 2.73, 7.06], [0.64, 4.13, 6.42], [4.3, 11.14, 8.33], [8.29, 7.46, 0.35], [5.77, 5.65, 2.82], [1.56, 5.81, 4.35], [3.73, 0.78, 5.72], [4.17, 9.01, 9.81], [9.83, 0.19, 7.17], [5.51, 3.92, 4.81], [10.29, 3.27, 8.52], [8.34, 5.2, 1.32], [5.15, 4.6, 9.22], [5.59, 6.98, 8.46], [7.48, 1.38, 8.4], [10.52, 6.31, 7.6], [9.46, 2.66, 5.48], [2.76, 7.86, 0.65], [9.04, 0.33, 4.25], [3.39, 6.03, 10.06], [4.97, 2.05, 9.89], [3.58, 4.21, 1.58], [6.19, 8.45, 2.93], [1.18, 4.87, 9.1], [6.73, 6.72, 5.62], [0.89, 4.45, 1.17], [2.47, 2.0, 7.93], [10.5, 8.38, 4.38], [2.24, 2.74, 10.82], [2.62, 0.09, 3.7], [5.76, 10.43, 0.89], [2.85, 7.34, 7.8], [10.07, 5.47, 4.54], [5.49, 9.0, 6.79], [0.48, 3.19, 3.72], [5.81, 3.52, 0.71], [7.81, 1.17, 0.73], [10.4, 5.67, 10.58], [9.51, 10.21, 1.56], [8.23, 6.98, 3.42], [1.0, 1.43, 5.75], [2.19, 8.36, 3.43], [11.07, 1.0, 2.28], [3.01, 3.36, 5.46], [5.62, 7.01, 0.23], [1.26, 9.64, 9.06], [7.65, 3.83, 10.05], [10.34, 8.84, 7.04], [7.85, 9.3, 5.05], [7.28, 3.11, 2.84], [5.26, 10.99, 3.74], [7.69, 3.76, 7.19], [0.28, 10.65, 4.67], [8.1, 7.53, 7.88], [10.74, 6.99, 1.99], [8.89, 10.7, 10.0], [2.42, 9.77, 6.37], [4.2, 5.26, 6.78], [2.33, 11.03, 1.04], [10.15, 8.26, 9.41]], "Si": [[4.42, 3.89, 6.0], [4.07, 0.77, 4.13], [9.71, 7.66, 7.96]]}}, "density": {"method": "The volume that VASP's r²SCAN+rVV10 gave after the learned potential's quench.", "known_error": "It was 4% from the measured density (root mean square) in 45 oxide glasses and dense films.", "g_per_cm3": 5.99}, "thermal_conductivity": {"method": "Calculated by the harmonic theory of Allen and Feldman, in r²SCAN+rVV10 without spin, by our plane-wave PAW DFT code. That relaxed the cell's atoms again at its volume, to 0.003 eV/Å, and found its force constants by perturbation theory, at 500 eV and Γ. They were interpolated to 4×4×4 wavevectors, with the long-ranged forces of the Born charges. A mode's diffusivity sums its couplings to the others by the heat flux, and we gave that sum's delta function a Gaussian's standard deviation of 1.1 meV, which is four spacings of the lower half of the modes. The modes have Bose–Einstein statistics, and the structure is frozen at every temperature. Anharmonicity, the long free paths of sound waves, any electrons' heat and a film's interfaces are left out.", "known_error": "It usually reads low, and it failed its check on films. For about 55 bulk oxide glasses at room temperature, it gave a median 0.8 of the measured value, and 0.65 to 1.1 for eight in ten. About a quarter of those were measured as diffusivities, which we multiplied by our own heat capacities. For 19 oxide and nitride films the median was 0.8 too, but that range was 0.5 to 1.6, and it predicted the changes between one laboratory's films no better than assuming none. In–Zn and In–Ga–Zn oxides read 0.45 to 0.75, and no oxide of Hf or Zr could be checked. Other temperatures are nearly unchecked, and the cold values can be much lower still, as Si₃N₄'s was at 100 K.", "at_300_k_w_per_m_k": 0.75, "along_x_y_and_z_at_300_k_w_per_m_k": [0.747, 0.728, 0.774], "by_temperature_w_per_m_k": {"100 K": 0.371, "150 K": 0.514, "200 K": 0.62, "250 K": 0.696, "300 K": 0.75, "400 K": 0.817, "500 K": 0.854, "600 K": 0.877}}, "dielectric_response": {"method": "Perturbation theory in r²SCAN+rVV10 by our DFT code, on a shifted 2×2×2 mesh, with the ions' part from the harmonic modes at Γ. One soft mode can dominate that part in a cell.", "known_error": "These weren't themselves checked against measurements. In 356 oxide cells both constants were a median 2% above those of a method in VASP, whose static constant erred by about 25% against measured oxides. That one was 1.6 to 1.8 times too high for five of nine films with much La or Zr, and only 0.4 to 0.6 of the four highest measured constants, those of Nb₂O₅, SrTa₂O₆, LaLuO₃ and a bismuth borate.", "electronic_dielectric_constant": 3.55, "static_dielectric_constant": 16.0, "mean_born_charges_e": {"Al": 2.79, "Hf": 4.54, "La": 4.05, "O": -2.22, "Si": 3.3}}, "run_times": ["r²SCAN+rVV10 relaxation, perturbation theory with a field and Allen–Feldman sums in our DFT code (100 atoms): 656 s on 16 vCPUs (AMD EPYC)."]}